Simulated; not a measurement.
{"formula": "KY(TeO3)2", "space_group": "Pnma", "property": "formation and cohesive energy", "units": {"formation energy": "eV per atom", "cohesive energy": "eV per atom"}, "notes": ["The measured volume is a single paper's, mostly at room temperature, and other papers' can differ from it by 1 or 2%.", "These energies are for 0 K, without zero-point motion, and without spin–orbit coupling unless their method names it.", "The starting structure is a measured one from the Crystallography Open Database, with 40 atoms in the primitive cell.", "A method without structure_from relaxed the crystal itself. Its time sums all of its runs on this crystal, with any search of magnetic orders. A method with structure_from starts from that ground state, whose runs its time leaves out, and so does one with relaxed_again_from, which then relaxes the crystal by its own method. Runs on elements and free atoms, which many crystals share, are mostly left out too. Machines differ, so like runs' times can differ severalfold. K-points are counted before symmetry."], "calculated": {"the local density approximation": [{"method": "LDA", "program": "our DFT code", "notes": ["Its PAW files were made for PBE, and in tests two programs' LDA formation energies typically differed by 0.01 eV per atom, and by 0.02 in oxides."], "values": {"formation energy": -2.137}, "volume_above_measured_percent": -9.1, "vCPU_hours": 0.27, "longest_run": "Our DFT code, LDA single point (40 atoms, 18 k-points, spin-polarised): 38 s on 4 vCPUs (AMD EPYC)"}], "GGAs": [{"method": "BLYP", "program": "our DFT code", "values": {"formation energy": -1.942}, "volume_above_measured_percent": 14.2, "vCPU_hours": 0.4, "longest_run": "Our DFT code, BLYP single point (40 atoms, 18 k-points, spin-polarised): 42 s on 4 vCPUs (AMD EPYC)"}, {"method": "PBE", "program": "VASP 6.6.1", "values": {"formation energy": -1.889}, "volume_above_measured_percent": 7.8}, {"method": "PBE", "program": "our DFT code", "values": {"formation energy": -1.877}, "volume_above_measured_percent": 8.1, "vCPU_hours": 0.49, "longest_run": "Our DFT code, PBE relaxation (40 atoms, 18 k-points, 8 steps): 49 s on 16 vCPUs (Intel Xeon)"}, {"method": "PBEsol", "program": "our DFT code", "values": {"formation energy": -1.921}, "volume_above_measured_percent": -1.2, "vCPU_hours": 0.32, "longest_run": "Our DFT code, PBEsol single point (40 atoms, 18 k-points, spin-polarised): 42 s on 4 vCPUs (AMD EPYC)"}, {"method": "PBEsol", "program": "VASP 6.6.1", "values": {"formation energy": -1.932}, "volume_above_measured_percent": -1.8}, {"method": "revPBE", "program": "our DFT code", "values": {"formation energy": -1.768}, "volume_above_measured_percent": 15.2, "vCPU_hours": 0.42, "longest_run": "Our DFT code, revPBE single point (40 atoms, 18 k-points, spin-polarised): 43 s on 4 vCPUs (AMD EPYC)"}, {"method": "RPBE", "program": "our DFT code", "values": {"formation energy": -1.765}, "volume_above_measured_percent": 17.2, "vCPU_hours": 0.44, "longest_run": "Our DFT code, RPBE single point (40 atoms, 18 k-points, spin-polarised): 43 s on 4 vCPUs (AMD EPYC)"}], "GGAs with dispersion forces": [{"method": "BEEF-vdW", "program": "VASP 6.6.1", "values": {"formation energy": -1.939}, "volume_above_measured_percent": 8.7}, {"method": "optB86b-vdW", "program": "VASP 6.6.1", "values": {"formation energy": -2.019}, "volume_above_measured_percent": -1.5}, {"method": "PBE+D3", "program": "our DFT code", "values": {"formation energy": -1.933}, "volume_above_measured_percent": -0.1, "vCPU_hours": 0.32, "longest_run": "Our DFT code, PBE+D3 single point (40 atoms, 18 k-points, spin-polarised): 40 s on 4 vCPUs (AMD EPYC)"}, {"method": "rev-vdW-DF2", "program": "VASP 6.6.1", "values": {"formation energy": -2.004}, "volume_above_measured_percent": -0.8}, {"method": "revPBE+D3", "program": "our DFT code", "values": {"formation energy": -1.869}, "volume_above_measured_percent": -0.4, "vCPU_hours": 0.32, "longest_run": "Our DFT code, revPBE+D3 single point (40 atoms, 18 k-points, spin-polarised): 42 s on 4 vCPUs (AMD EPYC)"}, {"method": "rVV10", "program": "VASP 6.6.1", "values": {"formation energy": -2.035}, "volume_above_measured_percent": 0.7}, {"method": "vdW-DF-cx", "program": "VASP 6.6.1", "values": {"formation energy": -1.962}, "volume_above_measured_percent": -1.9}, {"method": "vdW-DF2", "program": "VASP 6.6.1", "values": {"formation energy": -2.115}, "volume_above_measured_percent": 8.9}, {"method": "vdW-DF3-opt2", "program": "VASP 6.6.1", "values": {"formation energy": -2.033}, "volume_above_measured_percent": -1.8}], "meta-GGAs": [{"method": "LAK", "program": "VASP 6.6.1", "values": {"formation energy": -2.104}, "volume_above_measured_percent": 3.5, "notes_on_the_results": {"notes": ["Its formation energy is from bcc K (space group Im-3m), hcp Y (space group P6_3/mmc, ferromagnetic in LAK, unlike the real metal), trigonal Te (space group P3_121) and O₂ molecules."]}}, {"method": "MS2", "program": "VASP 6.6.1", "values": {"formation energy": -1.971}, "volume_above_measured_percent": 0.8, "notes_on_the_results": {"notes": ["Its formation energy is from bcc K (space group Im-3m), hcp Y (space group P6_3/mmc, ferromagnetic in MS2, unlike the real metal), trigonal Te (space group P3_121) and O₂ molecules."]}}, {"method": "revTPSS", "program": "VASP 6.6.1", "notes": ["In our tests this functional took one or more elements, which it isn't run on, to energies that seem too low by over 0.1 eV per atom. A compound could do the same."], "values": {"formation energy": -1.903}, "volume_above_measured_percent": 2.2}, {"method": "r²SCAN", "program": "our DFT code", "values": {"formation energy": -2.039, "cohesive energy": 4.69}, "volume_above_measured_percent": 1.2, "vCPU_hours": 0.57, "longest_run": "Our DFT code, r²SCAN single point with band energies (40 atoms, 18 k-points, bands at 80 k-points): 69 s on 16 vCPUs (Intel Xeon)", "notes_on_the_results": {"notes": ["Its formation energy is from bcc K (space group Im-3m), hcp Y (space group P6_3/mmc, ferromagnetic in r²SCAN, unlike the real metal; the moments lower it by about 40 meV per atom), trigonal Te (space group P3_121) and O₂ molecules."]}}, {"method": "r²SCAN", "program": "VASP 6.6.1", "values": {"formation energy": -2.058, "cohesive energy": 4.69}, "volume_above_measured_percent": 1.0, "notes_on_the_results": {"notes": ["Its formation energy is from bcc K (space group Im-3m), hcp Y (space group P6_3/mmc, ferromagnetic in r²SCAN, unlike the real metal; the moments lower it by about 40 meV per atom), trigonal Te (space group P3_121) and O₂ molecules."]}}, {"method": "r²SCAN+D3", "program": "our DFT code", "values": {"formation energy": -2.073}, "volume_above_measured_percent": -2.2, "vCPU_hours": 0.39, "longest_run": "Our DFT code, r²SCAN+D3 single point with band energies (40 atoms, 18 k-points, bands at 80 k-points): 25 s on 16 vCPUs (AMD EPYC)", "notes_on_the_results": {"notes": ["Its formation energy is from bcc K (space group Im-3m), hcp Y (space group P6_3/mmc, ferromagnetic in r²SCAN+D3, unlike the real metal; the moments lower it by about 40 meV per atom), trigonal Te (space group P3_121) and O₂ molecules."]}}, {"method": "r²SCAN+D4", "program": "our DFT code", "values": {"formation energy": -2.073}, "volume_above_measured_percent": -1.4, "vCPU_hours": 0.5, "longest_run": "Our DFT code, r²SCAN+D4 single point with band energies (40 atoms, 18 k-points, bands at 80 k-points): 40 s on 16 vCPUs (Intel Xeon)", "notes_on_the_results": {"notes": ["Its formation energy is from bcc K (space group Im-3m), hcp Y (space group P6_3/mmc, ferromagnetic in r²SCAN+D4, unlike the real metal; the moments lower it by about 40 meV per atom), trigonal Te (space group P3_121) and O₂ molecules."]}}, {"method": "r²SCAN+rVV10", "program": "our DFT code", "values": {"formation energy": -2.084, "cohesive energy": 4.82}, "volume_above_measured_percent": -3.1, "vCPU_hours": 0.51, "longest_run": "Our DFT code, r²SCAN+rVV10 single point (40 atoms, 60 k-points): 34 s on 16 vCPUs (AMD EPYC)", "notes_on_the_results": {"notes": ["Its formation energy is from bcc K (space group Im-3m), hcp Y (space group P6_3/mmc, ferromagnetic in r²SCAN+rVV10, unlike the real metal; the moments lower it by about 40 meV per atom), trigonal Te (space group P3_121) and O₂ molecules."]}}, {"method": "SCAN", "program": "VASP 6.6.1", "values": {"formation energy": -2.067}, "volume_above_measured_percent": -0.2, "notes_on_the_results": {"notes": ["Its formation energy is from bcc K (space group Im-3m), hcp Y (space group P6_3/mmc, ferromagnetic in SCAN, unlike the real metal), trigonal Te (space group P3_121) and O₂ molecules."]}}, {"method": "r²SCAN+rVV10, corrected for spin–orbit coupling", "program": "our DFT code", "structure_from": "r²SCAN+rVV10", "spin_orbit_shift_from": {"formation energy": "r²SCAN+rVV10+SOC in our DFT code"}, "values": {"formation energy": -2.073}, "vCPU_hours": 0.13, "longest_run": "Our DFT code, r²SCAN+rVV10+SOC single point with band energies (40 atoms, 12 k-points, bands at 13 k-points): 29 s on 16 vCPUs (AMD EPYC)", "notes_on_the_results": {"notes": ["Its formation energy is from bcc K (space group Im-3m), hcp Y (space group P6_3/mmc, ferromagnetic in r²SCAN+rVV10, unlike the real metal; the moments lower it by about 40 meV per atom), trigonal Te (space group P3_121) and O₂ molecules."]}}, {"method": "r²SCAN, corrected for spin–orbit coupling", "program": "our DFT code", "structure_from": "r²SCAN", "spin_orbit_shift_from": {"formation energy": "r²SCAN+SOC in our DFT code"}, "values": {"formation energy": -2.029}, "vCPU_hours": 0.22, "longest_run": "Our DFT code, r²SCAN+SOC single point with band energies (40 atoms, 12 k-points, bands at 13 k-points): 49 s on 16 vCPUs (AMD EPYC)", "notes_on_the_results": {"notes": ["Its formation energy is from bcc K (space group Im-3m), hcp Y (space group P6_3/mmc, ferromagnetic in r²SCAN, unlike the real metal; the moments lower it by about 40 meV per atom), trigonal Te (space group P3_121) and O₂ molecules."]}}], "hybrid functionals": [{"method": "B3LYP", "program": "our DFT code", "values": {"formation energy": -2.008}, "volume_above_measured_percent": 9.6, "vCPU_hours": 1.3, "longest_run": "Our DFT code, B3LYP relaxation (40 atoms, 6 k-points, 8 steps): 2.7 min on 16 vCPUs (Intel Xeon)", "notes_on_the_results": {"notes": ["Its formation energy is from bcc K (space group Im-3m), hcp Y (space group P6_3/mmc, antiferromagnetic in the lowest state that our search found in B3LYP, unlike the real metal), trigonal Te (space group P3_121) and O₂ molecules."]}}, {"method": "HSE06", "program": "our DFT code", "values": {"formation energy": -1.908}, "volume_above_measured_percent": 4.7, "vCPU_hours": 1.6, "longest_run": "Our DFT code, HSE06 relaxation (40 atoms, 6 k-points, 7 steps): 3.2 min on 16 vCPUs (Intel Xeon)", "notes_on_the_results": {"notes": ["Its formation energy is from bcc K (space group Im-3m), hcp Y (space group P6_3/mmc, ferromagnetic in the lowest state that our search found in HSE06, unlike the real metal; the moments lower it by about 50 meV per atom), trigonal Te (space group P3_121) and O₂ molecules."]}}, {"method": "HSE06", "program": "VASP 6.6.1", "values": {"formation energy": -1.928}, "volume_above_measured_percent": 4.8, "notes_on_the_results": {"notes": ["Its formation energy is from bcc K (space group Im-3m), hcp Y (space group P6_3/mmc, ferromagnetic in the lowest state that our search found in HSE06, unlike the real metal; the moments lower it by about 50 meV per atom), trigonal Te (space group P3_121) and O₂ molecules."]}}, {"method": "HSE06+D3", "program": "our DFT code", "values": {"formation energy": -1.97}, "volume_above_measured_percent": -4.5, "vCPU_hours": 1.2, "longest_run": "Our DFT code, HSE06+D3 relaxation (40 atoms, 6 k-points, 7 steps): 72 s on 16 vCPUs (AMD EPYC)", "notes_on_the_results": {"notes": ["Its formation energy is from bcc K (space group Im-3m), hcp Y (space group P6_3/mmc, antiferromagnetic in the lowest state that our search found in HSE06+D3, unlike the real metal), trigonal Te (space group P3_121) and O₂ molecules."]}}, {"method": "HSEsol", "program": "our DFT code", "values": {"formation energy": -1.96}, "volume_above_measured_percent": -1.8, "vCPU_hours": 3.4, "longest_run": "Our DFT code, HSEsol relaxation (40 atoms, 6 k-points, 6 steps): 7.4 min on 16 vCPUs (AMD EPYC)", "notes_on_the_results": {"notes": ["Its formation energy is from bcc K (space group Im-3m), hcp Y (space group P6_3/mmc, ferromagnetic in the lowest state that our search found in HSEsol, unlike the real metal), trigonal Te (space group P3_121) and O₂ molecules."]}}, {"method": "PBE0", "program": "our DFT code", "values": {"formation energy": -1.92}, "volume_above_measured_percent": 4.3, "vCPU_hours": 1.1, "longest_run": "Our DFT code, PBE0 relaxation (40 atoms, 6 k-points, 7 steps): 74 s on 16 vCPUs (AMD EPYC)", "notes_on_the_results": {"notes": ["Its formation energy is from bcc K (space group Im-3m), hcp Y (space group P6_3/mmc, ferromagnetic in the lowest state that our search found in PBE0, unlike the real metal), trigonal Te (space group P3_121) and O₂ molecules."]}}, {"method": "r²SCAN0", "program": "our DFT code", "values": {"formation energy": -2.02}, "volume_above_measured_percent": 0.1, "vCPU_hours": 1.3, "longest_run": "Our DFT code, r²SCAN0 relaxation (40 atoms, 6 k-points, 6 steps): 2.3 min on 16 vCPUs (AMD EPYC)", "notes_on_the_results": {"notes": ["Its formation energy is from bcc K (space group Im-3m), hcp Y (space group P6_3/mmc, antiferromagnetic in the lowest state that our search found in r²SCAN0, unlike the real metal), trigonal Te (space group P3_121) and O₂ molecules."]}}, {"method": "r²SCANh", "program": "our DFT code", "values": {"formation energy": -2.032}, "volume_above_measured_percent": 0.8, "vCPU_hours": 1.1, "longest_run": "Our DFT code, r²SCANh relaxation (40 atoms, 6 k-points, 5 steps): 2.1 min on 16 vCPUs (AMD EPYC)", "notes_on_the_results": {"notes": ["Its formation energy is from bcc K (space group Im-3m), hcp Y (space group P6_3/mmc, ferromagnetic in the lowest state that our search found in r²SCANh, unlike the real metal; the moments lower it by about 75 meV per atom), trigonal Te (space group P3_121) and O₂ molecules."]}}, {"method": "HSE06, corrected for spin–orbit coupling", "program": "our DFT code", "structure_from": "HSE06", "spin_orbit_shift_from": {"formation energy": "r²SCAN+SOC in our DFT code"}, "values": {"formation energy": -1.898}, "vCPU_hours": 0.71, "longest_run": "Our DFT code, HSE06+SOC single point (40 atoms, 6 k-points): 55 s on 32 vCPUs (AMD EPYC)", "notes_on_the_results": {"notes": ["Its formation energy is from bcc K (space group Im-3m), hcp Y (space group P6_3/mmc, ferromagnetic in the lowest state that our search found in HSE06, unlike the real metal; the moments lower it by about 50 meV per atom), trigonal Te (space group P3_121) and O₂ molecules."]}}]}, "without_a_value": [{"methods": ["AM05 in VASP"], "why": "Our set-up doesn't run it."}, {"methods": ["optB88-vdW in VASP"], "why": "Our set-up doesn't run it."}, {"methods": ["r²SCAN in ABINIT"]}, {"methods": ["r²SCAN-L in VASP"], "why": "Our set-up doesn't run it."}, {"methods": ["OFR2 in VASP"], "why": "Our set-up doesn't run it."}]}